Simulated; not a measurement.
{"formula": "PbTaSbO6", "space_group": "P-31c", "property": "relaxed structure and formation energy", "method": {"name": "r²SCAN", "program": "dft", "known_error": "On oxides and halides in our tests, it missed measured formation enthalpies by 0.07 eV per atom and volumes by 1% on average. Its competing phases and elements may have used any of our builds. Put on one zero, their energies agreed within 0.13 meV per atom in nine of ten, but about one magnetic run in fifty ended in another state."}, "notes": ["A learned potential took the relaxation's first steps, and DFT finished it. No distortion of lower symmetry was looked for, except any that an order of spins or orbitals brings, so the crystal may be unstable against one.", "The values with spin–orbit coupling rest on a further run, with no atom moved. All the others leave it out. In our tests on four compounds of Pb, formation energies lay 0.12 eV per atom below measured enthalpies on average without the coupling, and 0.03 below with it.", "The hull is built from a list of measured and predicted phases of these elements, in the same method. Most of those were relaxed by a learned potential and then loosely by DFT, which in a few left the potential's cell as it was.", "In our tests the cohesive energies of 22 transition metals missed by 0.4 eV per atom on average, and a compound carries its elements' errors in proportion.", "Without spin–orbit coupling, which lowers free atoms of Tl, Pb, Bi and Po, the cohesive energy is too high.", "The formation energy is relative to fcc Pb, bcc Ta, rhombohedral Sb and O₂ molecules.", "Our list of phases has no other structure of this formula, so none was compared.", "The gap in r²SCAN is typically 20 to 30% too narrow, by our tests."], "structure": {"cell": {"a": 5.351, "c": 10.65}, "sites": [["Pb", "2b", 0, 0, 0], ["Ta", "2c", "1/3", "2/3", 0.25], ["Sb", "2d", "2/3", "1/3", 0.25], ["O", "12i", -0.0007, 0.3839, 0.147]], "relaxed_in": "r²SCAN", "before_relaxation": {"source": "a calculated one from the Alexandria database", "space_group": "P-31c", "cell": {"a": 5.408, "c": 10.795}, "sites": [["Pb", "2b", 0, 0, 0], ["Ta", "2c", "1/3", "2/3", 0.25], ["Sb", "2d", "2/3", "1/3", 0.25], ["O", "12i", 0.0005, 0.3839, 0.1472]]}}, "values": {"formation_energy_eV_per_atom": -2.109, "energy_above_hull_meV_per_atom": 51, "cohesive_energy_eV_per_atom": 5.48, "band_gap_eV": 2.19, "gap_is_direct": true, "least_direct_gap_eV": 2.19, "density_g_per_cm3": 7.62, "volume_Å3_per_atom": 14.67, "magnetic_order": "none", "formation_energy_with_spin_orbit_eV_per_atom": -2.063, "band_gap_with_spin_orbit_eV": 2.15, "least_direct_gap_with_spin_orbit_eV": 2.15, "dimensions_of_bonding": 3, "is_polar": false, "nearest_neighbours_Å": {"Sb–O": 1.99, "Ta–O": 2.0, "Pb–O": 2.58}, "neighbours": {"Pb": "6 O at 2.58 Å [PbO₆ octahedron]", "Ta": "6 O at 2.00 Å [TaO₆ octahedron, angles 78 to 98°]", "Sb": "6 O at 1.99 Å [SbO₆ octahedron, angles 79 to 98°]", "O": "1 Sb at 1.99 Å, 1 Ta at 2.00 Å (Sb–O–Ta 102°) and 1 Pb at 2.58 Å"}, "shortest_distances_of_other_pairs_Å": {"Ta–Sb": 3.09}, "lowest_mixture_of_other_formulas": [{"formula": "PbSb2O6", "space_group": "P-31m", "share_of_atoms": 0.5, "formation_energy_eV_per_atom": -1.552, "structure_is_from": "the Materials Project"}, {"formula": "PbTa2O6", "space_group": "R-3m", "share_of_atoms": 0.5, "formation_energy_eV_per_atom": -2.769, "structure_is_by_analogy": true}], "energy_above_that_mixture_meV_per_atom": 51}, "notes_on_the_results": {"notes": ["Through its 6 O, Pb shares corners with 6 Ta and 6 Sb. Through its 6 O, Ta shares edges with 3 Sb, and corners with 6 Pb. Through its 6 O, Sb shares edges with 3 Ta, and corners with 6 Pb.", "No moments survive from a start with parallel spins.", "The band gap is direct, at Γ."]}, "run_times": {"relaxation_and_ground_state": ["The learned potential PET-MAD, first guess at the structure, which DFT may not use (18 atoms): 10 s on 4 vCPUs (AMD EPYC).", "r²SCAN single point, 2 runs (18 atoms): 5 s (32 k-points) and 12 s (48 k-points, spin-polarised) on 4 vCPUs (Intel Xeon).", "r²SCAN relaxation (18 atoms, 48 k-points, 6 steps): 24 s on 4 vCPUs (Intel Xeon).", "r²SCAN relaxation (18 atoms, 196 k-points, 2 steps): 6 s on 16 vCPUs (Intel Xeon).", "r²SCAN single point with band energies, 2 runs (18 atoms, 48 k-points): 9 s (bands at 3 k-points) and 14 s (bands at 35 k-points) on 4 vCPUs.", "r²SCAN+SOC single point with band energies (18 atoms, 32 k-points, bands at 7 k-points): 9 s on 16 vCPUs (Intel Xeon).", "Together these used 8.9 vCPU-minutes."]}}